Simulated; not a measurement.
{"formula": "TlInCr2O8", "space_group": "C2/m", "property": "relaxed structure and formation energy", "method": {"name": "r²SCAN", "program": "our DFT code", "known_error": "On oxides and halides in our tests, it missed measured formation enthalpies by 0.07 eV per atom and volumes by 1% on average. Its competing phases and elements may have used any of our builds. Put on one zero, their energies agreed within 0.13 meV per atom in nine of ten, but about one magnetic run in fifty ended in another state."}, "notes": ["A learned potential took the relaxation's first steps, and DFT finished it. No distortion of lower symmetry was looked for, except any that an order of spins or orbitals brings, so the crystal may be unstable against one.", "The values with spin–orbit coupling rest on a further run, with no atom moved. All the others leave it out. In our tests on six compounds, our DFT code and VASP differed by 0.01 eV per atom on average in the coupling's effect on the formation energy.", "The hull is built from a list of measured and predicted phases of these elements, in the same method. Most of those were relaxed by a learned potential and then loosely by DFT, which in a few left the potential's cell as it was.", "In our tests the cohesive energies of 22 transition metals missed by 0.4 eV per atom on average, and a compound carries its elements' errors in proportion.", "Without spin–orbit coupling, which lowers free atoms of Tl, Pb, Bi and Po, the cohesive energy is too high.", "A label such as O1 counts that element's sites, in the structure's order.", "Our list of phases has no other structure of this formula, so none was compared.", "In a chromate or an alkali metal's vanadate, the gap in r²SCAN can be too wide, as four were by 15 to 23% in our tests."], "values": {"formation_energy_eV_per_atom": -1.75, "energy_above_hull_meV_per_atom": 0, "cohesive_energy_eV_per_atom": 4.6, "band_gap_eV": 2.58, "gap_is_direct": false, "least_direct_gap_eV": 2.67, "density_g_per_cm3": 4.63, "volume_Å3_per_atom": 16.48, "magnetic_order": "none", "formation_energy_with_spin_orbit_eV_per_atom": -1.733, "band_gap_with_spin_orbit_eV": 2.57, "least_direct_gap_with_spin_orbit_eV": 2.66, "dimensions_of_bonding": 3, "is_polar": false, "nearest_neighbours_Å": {"Cr–O": 1.6, "In–O": 2.13, "Tl–O": 2.83}, "neighbours": {"Tl": "10 O (4 at 2.83, 2 at 2.99 and 4 at 3.34 Å)", "In": "6 O (2 at 2.13 and 4 at 2.14 Å) [InO₆ octahedron, angles 87 to 93°]", "Cr": "4 O (1 at 1.60, 1 at 1.64 and 2 at 1.67 Å) [CrO₄ tetrahedron]", "O1": "1 Cr at 1.64 Å and 1 In at 2.13 Å (Cr–O–In 144°)", "O2": "1 Cr at 1.60 Å and 3 Tl (1 at 2.99 and 2 at 3.34 Å)", "O3": "1 Cr at 1.67 Å, 1 In at 2.14 Å (Cr–O–In 134°) and 1 Tl at 2.83 Å"}, "shortest_distances_of_other_pairs_Å": {"In–Cr": 3.51, "Tl–Cr": 3.75, "Tl–In": 3.97}, "lowest_mixture_of_other_formulas": [{"formula": "TlCr3O8", "space_group": "C2/m", "share_of_atoms": 0.5, "formation_energy_eV_per_atom": -1.878, "structure_is_from": "the Materials Project"}, {"formula": "TlCrO4", "space_group": "Pnma", "share_of_atoms": 0.25, "formation_energy_eV_per_atom": -1.513, "structure_is_from": "the Materials Project"}, {"formula": "In2O3", "space_group": "Ia-3", "share_of_atoms": 0.208, "formation_energy_eV_per_atom": -1.851, "structure_is_from": "the Materials Project"}, {"formula": "O2", "space_group": "C2/m", "share_of_atoms": 0.042, "formation_energy_eV_per_atom": -0.028, "structure_is_from": "the Materials Project"}], "energy_above_that_mixture_meV_per_atom": -46}, "structure": {"cell": {"a": 8.807, "b": 5.675, "c": 7.948, "beta": 95.35}, "sites": [["Tl", "2a", 0, 0, 0], ["In", "2c", 0, 0, 0.5], ["Cr", "4i", 0.3793, 0, 0.7101], ["O", "4i", 0.2417, 0, 0.5569], ["O", "4i", 0.3158, 0, 0.8917], ["O", "8j", 0.0148, 0.2586, 0.306]], "relaxed_in": "r²SCAN", "before_relaxation": {"source": "a calculated one, made by putting other elements into a structure from the Materials Project or the Crystallography Open Database and relaxing it with the learned potential PET-OMat", "space_group": "C2/m", "cell": {"a": 9.166, "b": 5.728, "c": 8.123, "beta": 93.38}, "sites": [["Tl", "2a", 0, 0, 0], ["In", "2c", 0, 0, 0.5], ["Cr", "4i", 0.3677, 0, 0.7102], ["O", "4i", 0.2321, 0, 0.5666], ["O", "4i", 0.3076, 0, 0.8929], ["O", "8j", 0.0294, 0.2581, 0.3092]]}}, "notes_on_the_results": {"notes": ["Through its 10 O, Tl shares edges with 6 Tl, 2 In and 4 Cr, and corners with 2 Cr. Through its 6 O, In shares edges with 2 Tl, and corners with 6 Cr. Through its 4 O, Cr shares edges with 2 Tl, and corners with 1 Tl and 3 In.", "The formation energy is relative to hcp Tl, tetragonal In, antiferromagnetic bcc Cr and O₂ molecules.", "The relaxed crystal is itself among the listed phases, one from our own calculations.", "No moments survive from a start with parallel spins.", "The band gap is indirect, from a point near k = (0.48, 0.06, −0.47) to a point near k = (1, 0.28, 0). The least direct gap lies at a point near k = (0.01, 0.66, 0.5). Here k is in the reciprocal axes of the conventional cell."]}, "run_times": {"relaxation_and_ground_state": ["Our DFT code, r²SCAN single point, 2 runs (12 atoms): 6 s (36 k-points) and 12 s (48 k-points, spin-polarised) on 4 vCPUs (AMD EPYC).", "Our DFT code, r²SCAN relaxation (12 atoms, 48 k-points, 10 steps): 24 s on 4 vCPUs (AMD EPYC).", "Our DFT code, r²SCAN relaxation (12 atoms, 196 k-points, 2 steps): 11 s on 16 vCPUs (AMD EPYC).", "Our DFT code, r²SCAN single point with band energies (12 atoms, 48 k-points, bands at 105 k-points): 7 s on 16 vCPUs (AMD EPYC).", "Our DFT code, r²SCAN single point with band energies, 2 runs (12 atoms, 48 k-points): 8 s (bands at 34 k-points) and 12 s (bands at 44 k-points) on 4 vCPUs.", "Our DFT code, r²SCAN+SOC single point with band energies (12 atoms, 36 k-points, bands at 14 k-points): 8 s on 16 vCPUs (AMD EPYC).", "Together these used 11 vCPU-minutes."]}}